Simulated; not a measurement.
{"formula": "SrRhZnGe2", "space_group": "I-4m2", "property": "relaxed structure and formation energy", "method": {"name": "r²SCAN", "program": "dft", "known_error": "On alloys and other crystals with few anions or none in our tests, it missed measured formation enthalpies by 0.05 eV per atom and volumes by 1.5% on average. Its competing phases and elements may have used any of our builds. Put on one zero, their energies agreed within 0.13 meV per atom in nine of ten, but about one magnetic run in fifty ended in another state."}, "notes": ["A learned potential took the relaxation's first steps, and DFT finished it. No distortion of lower symmetry was looked for, except any that an order of spins or orbitals brings, so the crystal may be unstable against one.", "The hull is built from a list of measured and predicted phases of these elements, in the same method. Most of those were relaxed by a learned potential and then loosely by DFT, which in a few left the potential's cell as it was.", "In our tests the cohesive energies of 22 transition metals missed by 0.4 eV per atom on average, and a compound carries its elements' errors in proportion.", "The states at the Fermi level are averaged over about 0.1 eV.", "The formation energy is relative to fcc Sr (ferromagnetic in r²SCAN, unlike the real metal; the moments lower that metal by about 8 meV per Sr atom), fcc Rh, hcp Zn and diamond Ge.", "Our list of phases has no other structure of this formula, so none was compared."], "values": {"formation_energy_eV_per_atom": -0.548, "energy_above_hull_meV_per_atom": 87, "cohesive_energy_eV_per_atom": 3.84, "band_gap_eV": 0.0, "states_at_fermi_level_per_eV_per_atom": 0.51, "unenhanced_sommerfeld_coefficient_mJ_per_K2_per_mol_of_atoms": 1.21, "density_g_per_cm3": 6.87, "volume_Å3_per_atom": 19.39, "magnetic_order": "none", "dimensions_of_bonding": 3, "is_polar": false, "nearest_neighbours_Å": {"Rh–Ge": 2.51, "Zn–Ge": 2.51, "Sr–Ge": 3.29}, "neighbours": {"Sr": "8 Ge at 3.29 Å, 4 Rh at 3.43 Å and 4 Zn at 3.43 Å", "Rh": "4 Ge at 2.51 Å, 4 Zn at 3.00 Å and 4 Sr at 3.43 Å", "Zn": "4 Ge at 2.51 Å, 4 Rh at 3.00 Å and 4 Sr at 3.43 Å", "Ge": "2 Rh at 2.51 Å, 2 Zn at 2.51 Å, 1 Ge at 2.71 Å and 4 Sr at 3.29 Å"}, "lowest_mixture_of_other_formulas": [{"formula": "SrRh2Ge2", "space_group": "I4/mmm", "share_of_atoms": 0.5, "formation_energy_eV_per_atom": -0.85, "structure_is_from": "the Materials Project"}, {"formula": "SrZn2Ge2", "space_group": "I4/mmm", "share_of_atoms": 0.5, "formation_energy_eV_per_atom": -0.42, "structure_is_from": "the Materials Project"}], "energy_above_that_mixture_meV_per_atom": 87}, "structure": {"cell": {"a": 4.237, "c": 10.804}, "sites": [["Sr", "2a", 0, 0, 0], ["Rh", "2c", 0, 0.5, 0.25], ["Zn", "2d", 0, 0.5, 0.75], ["Ge", "4e", 0, 0, 0.3748]], "relaxed_in": "r²SCAN", "before_relaxation": {"source": "a calculated one from the Alexandria database", "space_group": "I-4m2", "cell": {"a": 4.276, "c": 10.88}, "sites": [["Sr", "2a", 0, 0, 0], ["Rh", "2c", 0, 0.5, 0.25], ["Zn", "2d", 0, 0.5, 0.75], ["Ge", "4e", 0, 0, 0.3757]]}}, "notes_on_the_results": {"notes": ["No lower state came from starting with parallel or opposed spins. The first, coarse run had moments, which died in the relaxation."]}, "run_times": {"relaxation_and_ground_state": ["The learned potential PET-MAD, first guess at the structure, which DFT may not use (5 atoms): 10 s on 4 vCPUs (Intel Xeon).", "r²SCAN single point, 10 runs: from 6 s (5 atoms, 400 k-points, light settings) to 30 s (10 atoms, 196 k-points, spin-polarised, light settings) on 4 vCPUs, summing to 1.9 min.", "r²SCAN single point (10 atoms, 288 k-points, spin-polarised, light settings): 11 s on 16 vCPUs (AMD EPYC).", "r²SCAN relaxation, 2 runs (5 atoms, 400 k-points, spin-polarised, 5 steps): 32 to 36 s each on 4 vCPUs (Intel Xeon).", "r²SCAN single point with band energies (5 atoms, 512 k-points, bands at 187 k-points): 45 s on 4 vCPUs (Intel Xeon).", "Together these used 19 vCPU-minutes."]}}